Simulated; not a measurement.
{"material": "amorphous Si₇₆Zr₂₄ oxynitride with 25% N", "nominal_atomic_percent": {"N": 16.0, "O": 48.0, "Si": 27.36, "Zr": 8.64}, "how_its_cells_were_made": "The learned potential PET-MAD-S 1.6 cooled 6 melts of about 100 atoms (starting temperature 3900 to 4200 K) at 86 to 93 K/ps, with its pressure corrected to DFT's, to 45% of their starting temperature, and then to 300 K in a few ps. VASP, in r²SCAN+rVV10 without spin, then relaxed each glass's atoms and volume at 0 K. Springs kept the hot anions from pairing. So fast a quench leaves more disorder than a real glass has, and the composition may really crystallise or unmix.", "cells": 6, "density": {"method": "The volume that VASP's r²SCAN+rVV10 gave after the learned potential's quench.", "known_error": "It was 4% from the measured density (root mean square) in 45 oxide glasses and dense films.", "g_per_cm3": 3.17}, "thermal_conductivity": {"method": "Calculated by the harmonic theory of Allen and Feldman, in r²SCAN+rVV10 without spin, by our plane-wave PAW DFT code. That relaxed each cell's atoms again at its volume, to 0.003 eV/Å, and found its force constants by perturbation theory, at 500 eV and Γ. They were interpolated to 4×4×4 wavevectors, with the long-ranged forces of the Born charges. A mode's diffusivity sums its couplings to the others by the heat flux, and we gave that sum's delta function a Gaussian's standard deviation of 1.5 meV, which is four spacings of the lower half of the modes. The modes have Bose–Einstein statistics, and the structure is frozen at every temperature. Anharmonicity, the long free paths of sound waves, any electrons' heat and a film's interfaces are left out.", "known_error": "It usually reads low, and it failed its check on films. For about 55 bulk oxide glasses at room temperature, it gave a median 0.8 of the measured value, and 0.65 to 1.1 for eight in ten. About a quarter of those were measured as diffusivities, which we multiplied by our own heat capacities. For 19 oxide and nitride films the median was 0.8 too, but that range was 0.5 to 1.6, and it predicted the changes between one laboratory's films no better than assuming none. In–Zn and In–Ga–Zn oxides read 0.45 to 0.75, and no oxide of Hf or Zr could be checked. Other temperatures are nearly unchecked, and the cold values can be much lower still, as Si₃N₄'s was at 100 K.", "numerical_tests": "In tests on three to fourteen oxide cells each, other k-points, a higher cutoff or HSE06 moved the value at 300 K by under 2%. Twice the atoms moved Al₂O₃'s by 2%, and SiO₂'s by −1 ± 8%. VASP's force constants, with our own sum, agreed within 3% in two cells.", "cautions": ["Some of these results are doubtful; see the notes after them."], "at_300_k_w_per_m_k": 0.816, "its_standard_error_over_the_cells": 0.02, "by_cell_at_300_k_w_per_m_k": {"1": 0.813, "2": 0.885, "3": 0.817, "4": 0.745, "5": 0.841, "6": 0.793}, "thermal_diffusivity_at_300_k_mm2_per_s": 0.425, "by_temperature_w_per_m_k": {"100 K": 0.389, "150 K": 0.55, "200 K": 0.665, "250 K": 0.75, "300 K": 0.816, "400 K": 0.906, "500 K": 0.963, "600 K": 1.0}, "notes_on_the_results": {"cautions": ["In cell 6, some interpolated modes away from Γ are imaginary, and are left out."]}}, "minimum_thermal_conductivity": {"method": "Cahill and Pohl's formula, for comparison, with the speeds of sound from Voigt's averages of VASP's r²SCAN+rVV10 elastic constants. For those a learned potential proposed how the ions follow a strain.", "known_error": "For about 75 oxides and nitrides, the value at 300 K was a median 1.0 times the measured one, and 0.7 to 1.6 for eight in ten. Such cells' Young's moduli average about a fifth under the measured ones, so the speeds are probably a tenth low.", "longitudinal_and_transverse_speeds_km_per_s": [6.35, 3.61], "at_300_k_w_per_m_k": 1.1, "at_high_temperature_w_per_m_k": 1.3}, "thermodynamics": {"method": "Our harmonic sums over the same r²SCAN+rVV10 modes of our DFT code, at constant volume.", "known_error": "They weren't checked against measurements. They leave out anharmonicity, expansion, the glass transition and the configurational entropy.", "heat_capacity_j_per_g_k": {"100 K": 0.207, "150 K": 0.334, "200 K": 0.441, "250 K": 0.531, "300 K": 0.604, "400 K": 0.714, "500 K": 0.786, "600 K": 0.834}, "vibrational_entropy_at_300_k_j_per_k_and_mole_of_atoms": 14.2, "zero_point_energy_mev_per_atom": 97.7}, "vibrations": {"method": "Our sums over the same harmonic r²SCAN+rVV10 modes and Allen–Feldman diffusivities of our DFT code, with the cells pooled. A participation ratio is 1 where all atoms share a mode's energy equally.", "known_error": "They weren't checked against measurements. In four cells of various glasses, VASP's wavenumbers agreed within about 5 cm⁻¹ (root mean square). So small a cell describes the lowest band poorly, and overstates a localised mode's participation ratio.", "columns": ["per cent of the modes", "their mean diffusivity in mm²/s", "per cent of the conductivity at 300 K", "their mean participation ratio at Γ", "per cent of the infrared intensity at Γ, by the Born charges of every cell"], "by_wavenumber_per_cm": {"0 to 100": [4.7, 0.886, 15.8, 0.26, 0.2], "100 to 200": [12.6, 0.6, 27.6, 0.38, 1.3], "200 to 300": [13.2, 0.456, 20.4, 0.44, 2.8], "300 to 400": [12.6, 0.372, 14.2, 0.45, 5.6], "400 to 500": [11.8, 0.3, 9.3, 0.41, 9.3], "500 to 600": [8.2, 0.242, 4.4, 0.32, 8.0], "600 to 700": [6.3, 0.228, 2.6, 0.28, 6.4], "700 to 800": [6.5, 0.208, 1.9, 0.26, 9.0], "800 to 900": [6.1, 0.17, 1.2, 0.18, 14.9], "900 to 1000": [6.3, 0.189, 1.0, 0.16, 17.7], "1000 to 1100": [6.6, 0.233, 1.0, 0.18, 16.2], "1100 to 1200": [4.2, 0.253, 0.5, 0.13, 7.6], "1200 to 1300": [0.7, 0.12, 0.0, 0.05, 1.0]}}, "dielectric_response": {"method": "Perturbation theory in r²SCAN+rVV10 by our DFT code, on a shifted 2×2×2 mesh, with the ions' part from the harmonic modes at Γ. One soft mode can dominate that part in a cell, so these are medians over every cell.", "known_error": "These weren't themselves checked against measurements. In 356 oxide cells both constants were a median 2% above those of a method in VASP, whose static constant erred by about 25% against measured oxides. That one was 1.6 to 1.8 times too high for five of nine films with much La or Zr, and only 0.4 to 0.6 of the four highest measured constants, those of Nb₂O₅, SrTa₂O₆, LaLuO₃ and a bismuth borate.", "electronic_dielectric_constant": 3.14, "static_dielectric_constant": 7.64, "mean_born_charges_e": {"N": -2.29, "O": -1.94, "Si": 3.33, "Zr": 4.38}}, "run_times": ["r²SCAN+rVV10 relaxation, perturbation theory with a field and Allen–Feldman sums in our DFT code, 6 runs (100 atoms): 380 to 539 s each on 16 vCPUs (AMD EPYC)."]}